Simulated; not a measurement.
{"formula": "ThO2", "space_group": "Pnma", "property": "band gap", "method": {"name": "HSE06, without phonons or spin–orbit coupling, but for the values that name the coupling", "program": "dft", "known_error": "In our tests on crystals other than halides to which it gave 4 to 6 eV, HSE06 missed 14 measured band gaps by 0.4 eV on average, nearly always too narrow, and 28 edges of absorption by as much, either way."}, "notes": ["The change that spin–orbit coupling makes to the gap is from HSE06 made self-consistent with it.", "The remaining notes are on the crystal's structure and ground state.", "A real form can lie above another if it is made at high pressure or temperature. DFT can also misrank two forms, as r²SCAN puts rutile above anatase, and hcp Co above bcc."], "structure": {"cell": {"a": 6.155, "b": 3.765, "c": 7.109}, "sites": [["Th", "4c", 0.2486, 0.25, 0.1], ["O", "4c", 0.0177, 0.25, 0.8418], ["O", "4c", 0.1381, 0.25, 0.4246]], "relaxed_in": "r²SCAN", "starting_structure": "a calculated one from the Materials Project"}, "values": {"band_gap_eV": 5.04, "gap_type": "direct", "valence_top_at": "Γ", "conduction_bottom_at": "Γ", "least_direct_gap_eV": 5.04, "band_gap_with_spin_orbit_eV": 4.98, "least_direct_gap_with_spin_orbit_eV": 4.98}, "measured": ["Measured on ThO2 (Fm-3m): band gap 5.75 eV.", "Measured on ThO2 (Fm-3m): band gap 5.5 eV (approximate).", "Measured on ThO2 (fluorite (cubic), Fm-3m): band gap 5.4 eV (single crystal, spectroscopic ellipsometry).", "Measured on ThO2 (fluorite, Fm-3m): band gap 6.0 eV."], "ground_state": {"method": "r²SCAN", "program": "dft", "energy_above_hull_meV_per_atom": 134, "band_gap_eV": 4.02, "band_gap_with_spin_orbit_eV": 3.99, "magnetic_order": "none"}, "notes_on_the_results": {"notes": ["The remaining notes are on the crystal's structure and ground state.", "The crystal lies 134 meV per atom above another structure of this formula, a measured one (COD 1541590) in space group Fm-3m."]}, "run_times": {"this_property": ["HSE06 single point with band energies (12 atoms, 45 k-points, bands at 7 k-points): 13 s on 16 vCPUs (AMD EPYC).", "HSE06 single point (12 atoms, 45 k-points): 8 s on 16 vCPUs (AMD EPYC).", "HSE06+SOC single point (12 atoms, 45 k-points): 61 s on 16 vCPUs (AMD EPYC).", "Together these used 22 vCPU-minutes."]}}